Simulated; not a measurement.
{"material": "amorphous Hf₀.₇Nb₀.₃O₁.₈₄N₀.₂ on GaN", "family": "amorphous insulators on GaN and silicon carbide", "design": {"channel": "GaN", "host": "Hf", "guest": "Nb", "share": 0.3, "nitrogen": 0.1}, "what": "one periodic stack of amorphous Hf₀.₇Nb₀.₃O₁.₈₄N₀.₂ and GaN(0001), with two interfaces", "formula": "Ga120Hf24Nb10H18N128O70", "method": "Quenched from the melt with the learned potential PET-MAD, and partly relaxed in r²SCAN with the channel's inner planes held. The barriers use this stack's line-up, HSE06 edges for the channel, and dielectric-dependent PBE0 edges for the vibrating glass. The channel is two mirrored halves, whose backs are capped with hydrogen and face each other across a gap.", "check_against_measurements": {"summary": "Barriers for holes were compared with 18 photoemission values from three groups, mostly of simple oxides on GaN. A change of insulator within one group's values was 0.63 eV off, against 1.03 eV for predicting no change, but among the metal oxides alone it was hardly better than predicting no change. Barriers for electrons failed the same check (1.6 eV off, no better than no change), and oxynitrides, the interface's own dipole and the other properties are unchecked.", "properties": {"barrier for holes": {"bar": "missed, with an error in a change of 0.63 eV, where 0.5 was allowed and predicting no change gives 1.03", "least_change_taken_as_resolved": "0.65 eV"}}, "failed": {"barrier for electrons": "an error in a change of 1.63 eV, against a bar of 0.50 and 1.60 for predicting no change"}}, "known_limit": "Against 12 measured cases on GaN and SiC, ten of this method's conduction edges were within about 0.8 eV, as often high as low. MgO's was about 3 eV too low, and that of an oxide of Al and Ti 1.5 eV too high. So a change in the barrier for electrons between insulators was no better than predicting none.", "caveats": ["By our own rule, a cell is partly crystallised if its cations' strongest Bragg peak is over half a perfect crystal's. Glassy ones have 0.15 to 0.4 of it, and some lie between.", "The hybrid's gaps of these glasses can miss those of real films by about 2 eV either way. Silica's is 9.9 eV against a measured 8.9 (Afanas'ev and Stesmans, 2000), and MgO's barriers on GaN are 2.3 eV for holes and 0.1 for electrons, against a measured 1.2 and 2.8 (Supardan and colleagues, 2019)."], "against_photoemission": "This very pair wasn't compared. In the check's HfO₂ on GaN, the barrier for holes is 0.31 eV above the median of 2 series of measurements (whose values span 1.3 eV). Nitrogen moves the valence edge, and this design may miss by another amount.", "quench_ps": 13.8, "partly_crystallised": false, "strongest_bragg_peak_of_the_cations": 0.346, "barriers_ev": {"electrons": 1.125, "holes": 0.465}, "r2scan_gap_at_one_k_point_ev": 1.986, "largest_force_left_ev_angstrom": 0.303, "structure_from_learned_potential": {"lattice_angstrom": [[9.567, 5.524, 0.0], [-9.567, 5.524, 0.0], [0.0, 0.0, 44.512]], "sites_fractional": [["Ga", 0.9917, 0.4943, 0.6303], ["Ga", 0.1589, 0.8334, 0.6312], ["Ga", 0.9929, 0.9967, 0.6301], ["Ga", 0.1577, 0.3276, 0.6293], ["Ga", 0.3296, 0.6614, 0.6326], ["Ga", 0.33, 0.1652, 0.6296], ["Ga", 0.4934, 0.4966, 0.6295], ["Ga", 0.6617, 0.8322, 0.6324], ["Ga", 0.4916, 0.995, 0.6313], ["Ga", 0.6615, 0.3334, 0.6302], ["Ga", 0.8296, 0.6658, 0.6304], ["Ga", 0.823, 0.1602, 0.6283], ["N", 0.1628, 0.6646, 0.619], ["N", 0.3271, 0.9969, 0.616], ["N", 0.1617, 0.1625, 0.6163], ["N", 0.3261, 0.4973, 0.6159], ["N", 0.4929, 0.8287, 0.6168], ["N", 0.4947, 0.3314, 0.615], ["N", 0.6616, 0.665, 0.6172], ["N", 0.8268, 0.9946, 0.6156], ["N", 0.6557, 0.1632, 0.6163], ["N", 0.8293, 0.4988, 0.6153], ["N", 0.9946, 0.8315, 0.6153], ["N", 0.9926, 0.3299, 0.6151], ["Ga", 0.1667, 0.6667, 0.5731], ["Ga", 0.3329, 0.9996, 0.5722], ["Ga", 0.1662, 0.1659, 0.572], ["Ga", 0.3326, 0.5003, 0.572], ["Ga", 0.4992, 0.8326, 0.5727], ["Ga", 0.4995, 0.3331, 0.5716], ["Ga", 0.6664, 0.667, 0.5726], ["Ga", 0.8323, 0.9986, 0.5719], ["Ga", 0.6646, 0.1662, 0.5721], ["Ga", 0.8329, 0.5, 0.5719], ["Ga", 0.9996, 0.8331, 0.5719], ["Ga", 0.9991, 0.3332, 0.5716], ["N", 0.0, 0.5, 0.5576], ["N", 0.1667, 0.8333, 0.5576], ["N", 0.0, 0.0, 0.5576], ["N", 0.1667, 0.3333, 0.5576], ["N", 0.3333, 0.6667, 0.5576], ["N", 0.3333, 0.1667, 0.5576], ["N", 0.5, 0.5, 0.5576], ["N", 0.6667, 0.8333, 0.5576], ["N", 0.5, 0.0, 0.5576], ["N", 0.6667, 0.3333, 0.5576], ["N", 0.8333, 0.6667, 0.5576], ["N", 0.8333, 0.1667, 0.5576], ["Ga", 0.0, 0.5, 0.5136], ["Ga", 0.1667, 0.8333, 0.5136], ["Ga", 0.0, 0.0, 0.5136], ["Ga", 0.1667, 0.3333, 0.5136], ["Ga", 0.3333, 0.6667, 0.5136], ["Ga", 0.3333, 0.1667, 0.5136], ["Ga", 0.5, 0.5, 0.5136], ["Ga", 0.6667, 0.8333, 0.5136], ["Ga", 0.5, 0.0, 0.5136], ["Ga", 0.6667, 0.3333, 0.5136], ["Ga", 0.8333, 0.6667, 0.5136], ["Ga", 0.8333, 0.1667, 0.5136], ["N", 0.1667, 0.6667, 0.4993], ["N", 0.3333, 1.0, 0.4993], ["N", 0.1667, 0.1667, 0.4993], ["N", 0.3333, 0.5, 0.4993], ["N", 0.5, 0.8333, 0.4993], ["N", 0.5, 0.3333, 0.4993], ["N", 0.6667, 0.6667, 0.4993], ["N", 0.8333, 1.0, 0.4993], ["N", 0.6667, 0.1667, 0.4993], ["N", 0.8333, 0.5, 0.4993], ["N", 0.0, 0.8333, 0.4993], ["N", 1.0, 0.3333, 0.4993], ["Ga", 0.1667, 0.6667, 0.4553], ["Ga", 0.3333, 1.0, 0.4553], ["Ga", 0.1667, 0.1667, 0.4553], ["Ga", 0.3333, 0.5, 0.4553], ["Ga", 0.5, 0.8333, 0.4553], ["Ga", 0.5, 0.3333, 0.4553], ["Ga", 0.6667, 0.6667, 0.4553], ["Ga", 0.8333, 1.0, 0.4553], ["Ga", 0.6667, 0.1667, 0.4553], ["Ga", 0.8333, 0.5, 0.4553], ["Ga", 0.0, 0.8333, 0.4553], ["Ga", 1.0, 0.3333, 0.4553], ["N", 0.0, 0.5, 0.4409], ["N", 0.1667, 0.8333, 0.4409], ["N", 0.0, 0.0, 0.4409], ["N", 0.1667, 0.3333, 0.4409], ["N", 0.3333, 0.6667, 0.4409], ["N", 0.3333, 0.1667, 0.4409], ["N", 0.5, 0.5, 0.4409], ["N", 0.6667, 0.8333, 0.4409], ["N", 0.5, 0.0, 0.4409], ["N", 0.6667, 0.3333, 0.4409], ["N", 0.8333, 0.6667, 0.4409], ["N", 0.8333, 0.1667, 0.4409], ["Ga", 0.0, 0.5, 0.3969], ["Ga", 0.1667, 0.8333, 0.3969], ["Ga", 0.0, 0.0, 0.3969], ["Ga", 0.1667, 0.3333, 0.3969], ["Ga", 0.3333, 0.6667, 0.3969], ["Ga", 0.3333, 0.1667, 0.3969], ["Ga", 0.5, 0.5, 0.3969], ["Ga", 0.6667, 0.8333, 0.3969], ["Ga", 0.5, 0.0, 0.3969], ["Ga", 0.6667, 0.3333, 0.3969], ["Ga", 0.8333, 0.6667, 0.3969], ["Ga", 0.8333, 0.1667, 0.3969], ["N", 0.1667, 0.6667, 0.3826], ["N", 0.3333, 1.0, 0.3826], ["N", 0.1667, 0.1667, 0.3826], ["N", 0.3333, 0.5, 0.3826], ["N", 0.5, 0.8333, 0.3826], ["N", 0.5, 0.3333, 0.3826], ["N", 0.6667, 0.6667, 0.3826], ["N", 0.8333, 1.0, 0.3826], ["N", 0.6667, 0.1667, 0.3826], ["N", 0.8333, 0.5, 0.3826], ["N", 0.0, 0.8333, 0.3826], ["N", 1.0, 0.3333, 0.3826], ["H", 0.3333, 1.0, 0.3597], ["H", 0.1667, 0.1667, 0.3597], ["H", 0.3333, 0.5, 0.3597], ["H", 0.5, 0.8333, 0.3597], ["H", 0.6667, 0.6667, 0.3597], ["H", 0.6667, 0.1667, 0.3597], ["H", 0.8333, 0.5, 0.3597], ["H", 0.0, 0.8333, 0.3597], ["H", 1.0, 0.3333, 0.3597], ["Ga", 0.0036, 0.5024, 0.0004], ["Ga", 0.1722, 0.8381, 0.0014], ["Ga", 0.0047, 0.0031, 0.9986], ["Ga", 0.1707, 0.3381, 1.0], ["Ga", 0.3372, 0.6693, 0.0008], ["Ga", 0.3404, 0.1726, 0.9982], ["Ga", 0.5056, 0.5021, 0.0005], ["Ga", 0.6741, 0.84, 0.0012], ["Ga", 0.5074, 0.0071, 0.0012], ["Ga", 0.6684, 0.335, 0.0003], ["Ga", 0.8417, 0.6712, 0.0015], ["Ga", 0.8411, 0.1713, 0.9993], ["N", 0.1703, 0.6694, 0.0143], ["N", 0.3403, 0.007, 0.0146], ["N", 0.1725, 0.1712, 0.0131], ["N", 0.3388, 0.5041, 0.0144], ["N", 0.5042, 0.8372, 0.0142], ["N", 0.5031, 0.3354, 0.0146], ["N", 0.672, 0.6704, 0.0138], ["N", 0.841, 0.0058, 0.0152], ["N", 0.6737, 0.171, 0.0144], ["N", 0.8353, 0.4997, 0.0147], ["N", 0.0069, 0.8399, 0.0151], ["N", 0.0048, 0.3372, 0.0148], ["Ga", 0.1669, 0.6668, 0.0584], ["Ga", 0.3345, 0.0017, 0.0583], ["Ga", 0.1674, 0.167, 0.0575], ["Ga", 0.3338, 0.5002, 0.0583], ["Ga", 0.5006, 0.8339, 0.0584], ["Ga", 0.5, 0.3329, 0.0583], ["Ga", 0.6674, 0.6671, 0.0583], ["Ga", 0.8351, 0.0014, 0.0584], ["Ga", 0.6681, 0.1675, 0.0583], ["Ga", 0.8334, 0.4994, 0.0584], ["Ga", 0.001, 0.835, 0.0586], ["Ga", 0.0004, 0.3335, 0.0583], ["N", 0.0, 0.5, 0.0727], ["N", 0.1667, 0.8333, 0.0727], ["N", 0.0, 0.0, 0.0727], ["N", 0.1667, 0.3333, 0.0727], ["N", 0.3333, 0.6667, 0.0727], ["N", 0.3333, 0.1667, 0.0727], ["N", 0.5, 0.5, 0.0727], ["N", 0.6667, 0.8333, 0.0727], ["N", 0.5, 0.0, 0.0727], ["N", 0.6667, 0.3333, 0.0727], ["N", 0.8333, 0.6667, 0.0727], ["N", 0.8333, 0.1667, 0.0727], ["Ga", 0.0, 0.5, 0.1167], ["Ga", 0.1667, 0.8333, 0.1167], ["Ga", 0.0, 0.0, 0.1167], ["Ga", 0.1667, 0.3333, 0.1167], ["Ga", 0.3333, 0.6667, 0.1167], ["Ga", 0.3333, 0.1667, 0.1167], ["Ga", 0.5, 0.5, 0.1167], ["Ga", 0.6667, 0.8333, 0.1167], ["Ga", 0.5, 0.0, 0.1167], ["Ga", 0.6667, 0.3333, 0.1167], ["Ga", 0.8333, 0.6667, 0.1167], ["Ga", 0.8333, 0.1667, 0.1167], ["N", 0.1667, 0.6667, 0.1311], ["N", 0.3333, 1.0, 0.1311], ["N", 0.1667, 0.1667, 0.1311], ["N", 0.3333, 0.5, 0.1311], ["N", 0.5, 0.8333, 0.1311], ["N", 0.5, 0.3333, 0.1311], ["N", 0.6667, 0.6667, 0.1311], ["N", 0.8333, 1.0, 0.1311], ["N", 0.6667, 0.1667, 0.1311], ["N", 0.8333, 0.5, 0.1311], ["N", 0.0, 0.8333, 0.1311], ["N", 1.0, 0.3333, 0.1311], ["Ga", 0.1667, 0.6667, 0.175], ["Ga", 0.3333, 1.0, 0.175], ["Ga", 0.1667, 0.1667, 0.175], ["Ga", 0.3333, 0.5, 0.175], ["Ga", 0.5, 0.8333, 0.175], ["Ga", 0.5, 0.3333, 0.175], ["Ga", 0.6667, 0.6667, 0.175], ["Ga", 0.8333, 1.0, 0.175], ["Ga", 0.6667, 0.1667, 0.175], ["Ga", 0.8333, 0.5, 0.175], ["Ga", 0.0, 0.8333, 0.175], ["Ga", 1.0, 0.3333, 0.175], ["N", 0.0, 0.5, 0.1894], ["N", 0.1667, 0.8333, 0.1894], ["N", 0.0, 0.0, 0.1894], ["N", 0.1667, 0.3333, 0.1894], ["N", 0.3333, 0.6667, 0.1894], ["N", 0.3333, 0.1667, 0.1894], ["N", 0.5, 0.5, 0.1894], ["N", 0.6667, 0.8333, 0.1894], ["N", 0.5, 0.0, 0.1894], ["N", 0.6667, 0.3333, 0.1894], ["N", 0.8333, 0.6667, 0.1894], ["N", 0.8333, 0.1667, 0.1894], ["Ga", 0.0, 0.5, 0.2334], ["Ga", 0.1667, 0.8333, 0.2334], ["Ga", 0.0, 0.0, 0.2334], ["Ga", 0.1667, 0.3333, 0.2334], ["Ga", 0.3333, 0.6667, 0.2334], ["Ga", 0.3333, 0.1667, 0.2334], ["Ga", 0.5, 0.5, 0.2334], ["Ga", 0.6667, 0.8333, 0.2334], ["Ga", 0.5, 0.0, 0.2334], ["Ga", 0.6667, 0.3333, 0.2334], ["Ga", 0.8333, 0.6667, 0.2334], ["Ga", 0.8333, 0.1667, 0.2334], ["N", 0.1667, 0.6667, 0.2478], ["N", 0.3333, 1.0, 0.2478], ["N", 0.1667, 0.1667, 0.2478], ["N", 0.3333, 0.5, 0.2478], ["N", 0.5, 0.8333, 0.2478], ["N", 0.5, 0.3333, 0.2478], ["N", 0.6667, 0.6667, 0.2478], ["N", 0.8333, 1.0, 0.2478], ["N", 0.6667, 0.1667, 0.2478], ["N", 0.8333, 0.5, 0.2478], ["N", 0.0, 0.8333, 0.2478], ["N", 1.0, 0.3333, 0.2478], ["H", 0.3333, 1.0, 0.2707], ["H", 0.1667, 0.1667, 0.2707], ["H", 0.3333, 0.5, 0.2707], ["H", 0.5, 0.8333, 0.2707], ["H", 0.6667, 0.6667, 0.2707], ["H", 0.6667, 0.1667, 0.2707], ["H", 0.8333, 0.5, 0.2707], ["H", 0.0, 0.8333, 0.2707], ["H", 1.0, 0.3333, 0.2707], ["O", 0.1684, 0.0838, 0.8953], ["Hf", 0.3618, 0.5252, 0.9312], ["O", 0.4983, 0.0511, 0.7806], ["O", 0.7985, 0.8827, 0.9013], ["Nb", 0.6219, 0.8413, 0.8858], ["O", 0.8718, 0.6071, 0.785], ["O", 0.4909, 0.4817, 0.9592], ["Hf", 0.6449, 0.1931, 0.7458], ["O", 0.9778, 0.9761, 0.672], ["O", 0.4225, 0.2339, 0.8209], ["O", 0.7065, 0.8756, 0.9607], ["O", 0.4717, 0.1772, 0.7219], ["Hf", 0.4794, 0.6662, 0.7796], ["O", 0.209, 0.8619, 0.9604], ["Nb", 0.025, 0.3555, 0.9298], ["N", 0.1388, 0.9583, 0.7265], ["O", 0.8898, 0.6729, 0.9624], ["Hf", 0.3337, 0.0221, 0.8046], ["O", 0.6643, 0.3535, 0.7723], ["N", 0.1361, 0.3215, 0.6717], ["O", 0.2989, 0.6669, 0.7732], ["O", 0.0031, 0.497, 0.9584], ["Hf", 0.0585, 0.0328, 0.7608], ["Nb", 0.8953, 0.5644, 0.9312], ["O", 0.9538, 0.0026, 0.8454], ["O", 0.0324, 0.5062, 0.7706], ["O", 0.6733, 0.6788, 0.8003], ["Hf", 0.8444, 0.4118, 0.8027], ["N", 0.6572, 0.37, 0.6721], ["O", 0.6646, 0.4905, 0.7217], ["O", 0.3113, 0.8231, 0.7216], ["Hf", 0.3075, 0.3172, 0.8005], ["N", 0.4703, 0.0392, 0.8422], ["O", 0.6878, 0.0277, 0.9085], ["N", 0.782, 0.2039, 0.7797], ["Nb", 0.8313, 0.5138, 0.6941], ["O", 0.3771, 0.3703, 0.9107], ["O", 0.569, 0.4414, 0.8714], ["O", 0.339, 0.5182, 0.8111], ["O", 0.1304, 0.4279, 0.7248], ["Hf", 0.642, 0.0649, 0.8138], ["O", 0.1773, 0.8172, 0.7851], ["N", 0.853, 0.1799, 0.9564], ["O", 0.3513, 0.3605, 0.7193], ["O", 0.1831, 0.9078, 0.8391], ["O", 0.1504, 0.8645, 0.6723], ["Hf", 0.318, 0.8748, 0.865], ["Hf", 0.3109, 0.9929, 0.6999], ["O", 0.6984, 0.9681, 0.8451], ["Hf", 0.9452, 0.2797, 0.6949], ["O", 0.4509, 0.9577, 0.6727], ["Hf", 0.1858, 0.0148, 0.934], ["Hf", 0.5643, 0.2643, 0.8522], ["O", 0.3404, 0.6399, 0.6771], ["O", 0.3543, 0.1684, 0.6719], ["O", 0.6845, 0.4482, 0.8235], ["O", 0.3495, 0.681, 0.9582], ["Nb", 0.2729, 0.4487, 0.6966], ["O", 0.6448, 0.3172, 0.9584], ["Hf", 0.148, 0.7019, 0.7486], ["Hf", 0.1776, 0.5597, 0.8113], ["N", 0.8583, 0.6723, 0.673], ["Hf", 0.6865, 0.1813, 0.931], ["O", 0.9709, 0.8813, 0.7929], ["Hf", 0.7442, 0.9536, 0.7468], ["Hf", 0.682, 0.5345, 0.766], ["O", 0.1726, 0.3723, 0.9588], ["Hf", 0.0129, 0.7519, 0.817], ["Nb", 0.5323, 0.368, 0.9257], ["O", 0.0235, 0.3548, 0.8106], ["O", 0.5192, 0.0152, 0.958], ["O", 0.5556, 0.7485, 0.7374], ["O", 0.6355, 0.8314, 0.673], ["O", 0.808, 0.148, 0.6687], ["O", 0.0003, 0.5687, 0.8288], ["O", 0.9586, 0.4635, 0.6726], ["O", 0.2763, 0.7078, 0.8424], ["O", 0.623, 0.0122, 0.7253], ["Hf", 0.3654, 0.8533, 0.9368], ["O", 0.8844, 0.0352, 0.7822], ["O", 0.7314, 0.2577, 0.8362], ["Nb", 0.495, 0.3371, 0.6951], ["O", 0.0192, 0.6838, 0.9067], ["O", 0.6265, 0.8821, 0.7891], ["O", 0.4776, 0.4753, 0.7732], ["O", 0.5277, 0.6788, 0.91], ["O", 0.4529, 0.4617, 0.6704], ["Nb", 0.979, 0.8518, 0.6991], ["N", 0.0076, 0.0034, 0.9553], ["O", 0.8516, 0.7215, 0.847], ["O", 0.5956, 0.7122, 0.8525], ["O", 0.4406, 0.838, 0.8955], ["O", 0.9252, 0.1433, 0.7301], ["O", 0.1432, 0.2511, 0.7711], ["O", 0.8645, 0.8705, 0.7322], ["O", 0.7058, 0.522, 0.9189], ["O", 0.9752, 0.6567, 0.7231], ["O", 0.1818, 0.4863, 0.9087], ["Hf", 0.4938, 0.8281, 0.6986], ["O", 0.3438, 0.1732, 0.9555], ["Nb", 0.6653, 0.5892, 0.8441], ["Nb", 0.8497, 0.0045, 0.9366], ["Hf", 0.8059, 0.8934, 0.8165], ["O", 0.2424, 0.1091, 0.7825], ["O", 0.8227, 0.3309, 0.7222], ["O", 0.2185, 0.2771, 0.8402], ["O", 0.5585, 0.2297, 0.9019], ["Hf", 0.9929, 0.2995, 0.765], ["Hf", 0.0825, 0.1556, 0.869], ["O", 0.9889, 0.1961, 0.9055], ["O", 0.8587, 0.3654, 0.9143], ["O", 0.2809, 0.9295, 0.9073]]}, "structure_after_r2scan": {"lattice_angstrom": [[9.567, 5.524, 0.0], [-9.567, 5.524, 0.0], [0.0, 0.0, 44.512]], "sites_fractional": [["Ga", 0.9933, 0.4921, 0.6304], ["Ga", 0.1606, 0.8321, 0.6312], ["Ga", 0.9937, 0.9942, 0.6304], ["Ga", 0.16, 0.3269, 0.6294], ["Ga", 0.332, 0.6607, 0.6326], ["Ga", 0.332, 0.1637, 0.6297], ["Ga", 0.4949, 0.4949, 0.6295], ["Ga", 0.6633, 0.8312, 0.6321], ["Ga", 0.4933, 0.9936, 0.6314], ["Ga", 0.6633, 0.3325, 0.6303], ["Ga", 0.832, 0.6644, 0.6308], ["Ga", 0.8259, 0.1595, 0.6285], ["N", 0.1642, 0.6631, 0.6189], ["N", 0.329, 0.9957, 0.616], ["N", 0.163, 0.1608, 0.6165], ["N", 0.328, 0.4963, 0.6158], ["N", 0.4945, 0.8278, 0.6166], ["N", 0.4961, 0.33, 0.6149], ["N", 0.6635, 0.6636, 0.6172], ["N", 0.8287, 0.9937, 0.6155], ["N", 0.6583, 0.1622, 0.6164], ["N", 0.8315, 0.4978, 0.6153], ["N", 0.9964, 0.8303, 0.6153], ["N", 0.9946, 0.3287, 0.615], ["Ga", 0.1668, 0.6664, 0.5733], ["Ga", 0.3331, 0.9995, 0.5723], ["Ga", 0.1662, 0.1656, 0.5723], ["Ga", 0.3328, 0.5002, 0.5721], ["Ga", 0.4993, 0.8326, 0.5727], ["Ga", 0.4997, 0.333, 0.5717], ["Ga", 0.6668, 0.6668, 0.5728], ["Ga", 0.8327, 0.9986, 0.572], ["Ga", 0.6649, 0.1661, 0.5724], ["Ga", 0.8332, 0.5, 0.572], ["Ga", 0.9996, 0.8329, 0.572], ["Ga", 0.9994, 0.3331, 0.5717], ["N", 0.0, 0.5, 0.5576], ["N", 0.1667, 0.8333, 0.5576], ["N", 0.0, 0.0, 0.5576], ["N", 0.1667, 0.3333, 0.5576], ["N", 0.3333, 0.6667, 0.5576], ["N", 0.3333, 0.1667, 0.5576], ["N", 0.5, 0.5, 0.5576], ["N", 0.6667, 0.8333, 0.5576], ["N", 0.5, 0.0, 0.5576], ["N", 0.6667, 0.3333, 0.5576], ["N", 0.8333, 0.6667, 0.5576], ["N", 0.8333, 0.1667, 0.5576], ["Ga", 0.0, 0.5, 0.5136], ["Ga", 0.1667, 0.8333, 0.5136], ["Ga", 0.0, 0.0, 0.5136], ["Ga", 0.1667, 0.3333, 0.5136], ["Ga", 0.3333, 0.6667, 0.5136], ["Ga", 0.3333, 0.1667, 0.5136], ["Ga", 0.5, 0.5, 0.5136], ["Ga", 0.6667, 0.8333, 0.5136], ["Ga", 0.5, 0.0, 0.5136], ["Ga", 0.6667, 0.3333, 0.5136], ["Ga", 0.8333, 0.6667, 0.5136], ["Ga", 0.8333, 0.1667, 0.5136], ["N", 0.1667, 0.6667, 0.4993], ["N", 0.3333, 1.0, 0.4993], ["N", 0.1667, 0.1667, 0.4993], ["N", 0.3333, 0.5, 0.4993], ["N", 0.5, 0.8333, 0.4993], ["N", 0.5, 0.3333, 0.4993], ["N", 0.6667, 0.6667, 0.4993], ["N", 0.8333, 1.0, 0.4993], ["N", 0.6667, 0.1667, 0.4993], ["N", 0.8333, 0.5, 0.4993], ["N", 0.0, 0.8333, 0.4993], ["N", 1.0, 0.3333, 0.4993], ["Ga", 0.1667, 0.6667, 0.4553], ["Ga", 0.3333, 1.0, 0.4553], ["Ga", 0.1667, 0.1667, 0.4553], ["Ga", 0.3333, 0.5, 0.4553], ["Ga", 0.5, 0.8333, 0.4553], ["Ga", 0.5, 0.3333, 0.4553], ["Ga", 0.6667, 0.6667, 0.4553], ["Ga", 0.8333, 1.0, 0.4553], ["Ga", 0.6667, 0.1667, 0.4553], ["Ga", 0.8333, 0.5, 0.4553], ["Ga", 0.0, 0.8333, 0.4553], ["Ga", 1.0, 0.3333, 0.4553], ["N", 0.0, 0.5, 0.4409], ["N", 0.1667, 0.8333, 0.4409], ["N", 0.0, 0.0, 0.4409], ["N", 0.1667, 0.3333, 0.4409], ["N", 0.3333, 0.6667, 0.4409], ["N", 0.3333, 0.1667, 0.4409], ["N", 0.5, 0.5, 0.4409], ["N", 0.6667, 0.8333, 0.4409], ["N", 0.5, 0.0, 0.4409], ["N", 0.6667, 0.3333, 0.4409], ["N", 0.8333, 0.6667, 0.4409], ["N", 0.8333, 0.1667, 0.4409], ["Ga", 0.0, 0.5, 0.3969], ["Ga", 0.1667, 0.8333, 0.3969], ["Ga", 0.0, 0.0, 0.3969], ["Ga", 0.1667, 0.3333, 0.3969], ["Ga", 0.3333, 0.6667, 0.3969], ["Ga", 0.3333, 0.1667, 0.3969], ["Ga", 0.5, 0.5, 0.3969], ["Ga", 0.6667, 0.8333, 0.3969], ["Ga", 0.5, 0.0, 0.3969], ["Ga", 0.6667, 0.3333, 0.3969], ["Ga", 0.8333, 0.6667, 0.3969], ["Ga", 0.8333, 0.1667, 0.3969], ["N", 0.1667, 0.6667, 0.3826], ["N", 0.3333, 1.0, 0.3826], ["N", 0.1667, 0.1667, 0.3826], ["N", 0.3333, 0.5, 0.3826], ["N", 0.5, 0.8333, 0.3826], ["N", 0.5, 0.3333, 0.3826], ["N", 0.6667, 0.6667, 0.3826], ["N", 0.8333, 1.0, 0.3826], ["N", 0.6667, 0.1667, 0.3826], ["N", 0.8333, 0.5, 0.3826], ["N", 0.0, 0.8333, 0.3826], ["N", 1.0, 0.3333, 0.3826], ["H", 0.3333, 1.0, 0.3597], ["H", 0.1667, 0.1667, 0.3597], ["H", 0.3333, 0.5, 0.3597], ["H", 0.5, 0.8333, 0.3597], ["H", 0.6667, 0.6667, 0.3597], ["H", 0.6667, 0.1667, 0.3597], ["H", 0.8333, 0.5, 0.3597], ["H", 0.0, 0.8333, 0.3597], ["H", 1.0, 0.3333, 0.3597], ["Ga", 0.0019, 0.5031, 0.9997], ["Ga", 0.1716, 0.8377, 0.0013], ["Ga", 0.0047, 0.0037, 0.9985], ["Ga", 0.1697, 0.339, 0.9998], ["Ga", 0.3369, 0.6696, 0.0006], ["Ga", 0.3393, 0.172, 0.9981], ["Ga", 0.5043, 0.5025, 0.0004], ["Ga", 0.674, 0.8412, 0.0008], ["Ga", 0.5068, 0.0077, 0.0006], ["Ga", 0.669, 0.3366, 0.0001], ["Ga", 0.8383, 0.6703, 0.0007], ["Ga", 0.8409, 0.1727, 0.9992], ["N", 0.1696, 0.6691, 0.0142], ["N", 0.3399, 0.0073, 0.0144], ["N", 0.1728, 0.1724, 0.013], ["N", 0.3381, 0.5044, 0.0144], ["N", 0.504, 0.8383, 0.014], ["N", 0.5026, 0.3355, 0.0143], ["N", 0.6704, 0.671, 0.0138], ["N", 0.8412, 0.0068, 0.015], ["N", 0.6726, 0.1715, 0.0142], ["N", 0.8353, 0.5013, 0.0147], ["N", 0.005, 0.8381, 0.0145], ["N", 0.0046, 0.339, 0.0147], ["Ga", 0.1666, 0.6665, 0.0583], ["Ga", 0.3346, 0.0017, 0.0582], ["Ga", 0.1675, 0.1673, 0.0575], ["Ga", 0.3336, 0.5003, 0.0583], ["Ga", 0.5006, 0.8342, 0.0582], ["Ga", 0.4999, 0.3329, 0.0582], ["Ga", 0.6672, 0.6672, 0.0581], ["Ga", 0.8351, 0.0015, 0.0583], ["Ga", 0.6679, 0.1674, 0.0581], ["Ga", 0.8336, 0.4998, 0.0583], ["Ga", 0.0006, 0.8345, 0.0583], ["Ga", 0.0003, 0.3338, 0.0582], ["N", 0.0, 0.5, 0.0727], ["N", 0.1667, 0.8333, 0.0727], ["N", 0.0, 0.0, 0.0727], ["N", 0.1667, 0.3333, 0.0727], ["N", 0.3333, 0.6667, 0.0727], ["N", 0.3333, 0.1667, 0.0727], ["N", 0.5, 0.5, 0.0727], ["N", 0.6667, 0.8333, 0.0727], ["N", 0.5, 0.0, 0.0727], ["N", 0.6667, 0.3333, 0.0727], ["N", 0.8333, 0.6667, 0.0727], ["N", 0.8333, 0.1667, 0.0727], ["Ga", 0.0, 0.5, 0.1167], ["Ga", 0.1667, 0.8333, 0.1167], ["Ga", 0.0, 0.0, 0.1167], ["Ga", 0.1667, 0.3333, 0.1167], ["Ga", 0.3333, 0.6667, 0.1167], ["Ga", 0.3333, 0.1667, 0.1167], ["Ga", 0.5, 0.5, 0.1167], ["Ga", 0.6667, 0.8333, 0.1167], ["Ga", 0.5, 0.0, 0.1167], ["Ga", 0.6667, 0.3333, 0.1167], ["Ga", 0.8333, 0.6667, 0.1167], ["Ga", 0.8333, 0.1667, 0.1167], ["N", 0.1667, 0.6667, 0.1311], ["N", 0.3333, 1.0, 0.1311], ["N", 0.1667, 0.1667, 0.1311], ["N", 0.3333, 0.5, 0.1311], ["N", 0.5, 0.8333, 0.1311], ["N", 0.5, 0.3333, 0.1311], ["N", 0.6667, 0.6667, 0.1311], ["N", 0.8333, 1.0, 0.1311], ["N", 0.6667, 0.1667, 0.1311], ["N", 0.8333, 0.5, 0.1311], ["N", 0.0, 0.8333, 0.1311], ["N", 1.0, 0.3333, 0.1311], ["Ga", 0.1667, 0.6667, 0.175], ["Ga", 0.3333, 1.0, 0.175], ["Ga", 0.1667, 0.1667, 0.175], ["Ga", 0.3333, 0.5, 0.175], ["Ga", 0.5, 0.8333, 0.175], ["Ga", 0.5, 0.3333, 0.175], ["Ga", 0.6667, 0.6667, 0.175], ["Ga", 0.8333, 1.0, 0.175], ["Ga", 0.6667, 0.1667, 0.175], ["Ga", 0.8333, 0.5, 0.175], ["Ga", 0.0, 0.8333, 0.175], ["Ga", 1.0, 0.3333, 0.175], ["N", 0.0, 0.5, 0.1894], ["N", 0.1667, 0.8333, 0.1894], ["N", 0.0, 0.0, 0.1894], ["N", 0.1667, 0.3333, 0.1894], ["N", 0.3333, 0.6667, 0.1894], ["N", 0.3333, 0.1667, 0.1894], ["N", 0.5, 0.5, 0.1894], ["N", 0.6667, 0.8333, 0.1894], ["N", 0.5, 0.0, 0.1894], ["N", 0.6667, 0.3333, 0.1894], ["N", 0.8333, 0.6667, 0.1894], ["N", 0.8333, 0.1667, 0.1894], ["Ga", 0.0, 0.5, 0.2334], ["Ga", 0.1667, 0.8333, 0.2334], ["Ga", 0.0, 0.0, 0.2334], ["Ga", 0.1667, 0.3333, 0.2334], ["Ga", 0.3333, 0.6667, 0.2334], ["Ga", 0.3333, 0.1667, 0.2334], ["Ga", 0.5, 0.5, 0.2334], ["Ga", 0.6667, 0.8333, 0.2334], ["Ga", 0.5, 0.0, 0.2334], ["Ga", 0.6667, 0.3333, 0.2334], ["Ga", 0.8333, 0.6667, 0.2334], ["Ga", 0.8333, 0.1667, 0.2334], ["N", 0.1667, 0.6667, 0.2478], ["N", 0.3333, 1.0, 0.2478], ["N", 0.1667, 0.1667, 0.2478], ["N", 0.3333, 0.5, 0.2478], ["N", 0.5, 0.8333, 0.2478], ["N", 0.5, 0.3333, 0.2478], ["N", 0.6667, 0.6667, 0.2478], ["N", 0.8333, 1.0, 0.2478], ["N", 0.6667, 0.1667, 0.2478], ["N", 0.8333, 0.5, 0.2478], ["N", 0.0, 0.8333, 0.2478], ["N", 1.0, 0.3333, 0.2478], ["H", 0.3333, 1.0, 0.2707], ["H", 0.1667, 0.1667, 0.2707], ["H", 0.3333, 0.5, 0.2707], ["H", 0.5, 0.8333, 0.2707], ["H", 0.6667, 0.6667, 0.2707], ["H", 0.6667, 0.1667, 0.2707], ["H", 0.8333, 0.5, 0.2707], ["H", 0.0, 0.8333, 0.2707], ["H", 1.0, 0.3333, 0.2707], ["O", 0.1683, 0.0815, 0.8951], ["Hf", 0.3628, 0.528, 0.9305], ["O", 0.4998, 0.0376, 0.7798], ["O", 0.8052, 0.8898, 0.9023], ["Nb", 0.629, 0.8484, 0.8865], ["O", 0.8677, 0.593, 0.7881], ["O", 0.4852, 0.4784, 0.9591], ["Hf", 0.6479, 0.1887, 0.7472], ["O", 0.9748, 0.9662, 0.6718], ["O", 0.4415, 0.2302, 0.8166], ["O", 0.7065, 0.8797, 0.9604], ["O", 0.4761, 0.1726, 0.7219], ["Hf", 0.4817, 0.6557, 0.7785], ["O", 0.2056, 0.8595, 0.9605], ["Nb", 0.0256, 0.3631, 0.9301], ["N", 0.141, 0.9617, 0.7255], ["O", 0.8546, 0.6576, 0.9605], ["Hf", 0.3367, 0.0144, 0.8037], ["O", 0.6669, 0.3466, 0.7773], ["N", 0.1409, 0.3221, 0.6716], ["O", 0.3046, 0.6611, 0.7727], ["O", 0.9923, 0.4974, 0.9578], ["Hf", 0.061, 0.0318, 0.7611], ["Nb", 0.8692, 0.5519, 0.9298], ["O", 0.9552, 0.0204, 0.8458], ["O", 0.0373, 0.4998, 0.7717], ["O", 0.6638, 0.6522, 0.8016], ["Hf", 0.8548, 0.4054, 0.8075], ["N", 0.6607, 0.3674, 0.6719], ["O", 0.6679, 0.4771, 0.7223], ["O", 0.3131, 0.8188, 0.7211], ["Hf", 0.3176, 0.3108, 0.8002], ["N", 0.4705, 0.0339, 0.8418], ["O", 0.6968, 0.0373, 0.9079], ["N", 0.7827, 0.1908, 0.7798], ["Nb", 0.835, 0.5072, 0.6944], ["O", 0.3748, 0.3691, 0.9094], ["O", 0.5131, 0.4209, 0.8574], ["O", 0.3431, 0.5104, 0.8103], ["O", 0.138, 0.4328, 0.7243], ["Hf", 0.6396, 0.0514, 0.814], ["O", 0.1788, 0.8091, 0.7839], ["N", 0.8507, 0.1827, 0.9565], ["O", 0.3565, 0.3582, 0.7187], ["O", 0.1877, 0.9024, 0.8382], ["O", 0.1541, 0.8614, 0.6722], ["Hf", 0.3198, 0.8701, 0.8646], ["Hf", 0.3117, 0.9886, 0.7002], ["O", 0.6909, 0.9573, 0.8468], ["Hf", 0.9512, 0.2759, 0.6962], ["O", 0.4555, 0.9571, 0.6725], ["Hf", 0.1822, 0.009, 0.9334], ["Hf", 0.5642, 0.2579, 0.8522], ["O", 0.3456, 0.6389, 0.6764], ["O", 0.3583, 0.1654, 0.6717], ["O", 0.7383, 0.4562, 0.8392], ["O", 0.3474, 0.68, 0.9582], ["Nb", 0.2785, 0.4499, 0.6964], ["O", 0.6504, 0.3247, 0.9581], ["Hf", 0.1525, 0.692, 0.7485], ["Hf", 0.1869, 0.5576, 0.8115], ["N", 0.8629, 0.6661, 0.6729], ["Hf", 0.6865, 0.1822, 0.9306], ["O", 0.9725, 0.875, 0.7925], ["Hf", 0.7485, 0.9498, 0.7483], ["Hf", 0.6862, 0.5225, 0.766], ["O", 0.1698, 0.3739, 0.9588], ["Hf", 0.0141, 0.7464, 0.8172], ["Nb", 0.515, 0.3532, 0.9276], ["O", 0.0218, 0.3513, 0.8127], ["O", 0.5169, 0.0165, 0.9574], ["O", 0.5581, 0.7451, 0.737], ["O", 0.6372, 0.8313, 0.6724], ["O", 0.8185, 0.1492, 0.6688], ["O", 0.0194, 0.5727, 0.8298], ["O", 0.9601, 0.4579, 0.6724], ["O", 0.296, 0.7111, 0.8413], ["O", 0.6314, 0.0122, 0.7256], ["Hf", 0.3633, 0.8513, 0.9368], ["O", 0.8885, 0.0298, 0.7833], ["O", 0.7262, 0.2377, 0.8357], ["Nb", 0.4966, 0.3319, 0.6956], ["O", 0.9918, 0.6742, 0.9059], ["O", 0.6324, 0.8646, 0.7904], ["O", 0.4806, 0.4653, 0.7712], ["O", 0.5233, 0.6799, 0.9105], ["O", 0.4569, 0.4583, 0.6701], ["Nb", 0.9793, 0.8461, 0.6997], ["N", 0.0105, 0.0062, 0.9555], ["O", 0.8601, 0.7386, 0.8434], ["O", 0.6253, 0.7172, 0.8568], ["O", 0.4497, 0.85, 0.8963], ["O", 0.9344, 0.1403, 0.7312], ["O", 0.1489, 0.2503, 0.7722], ["O", 0.8642, 0.8652, 0.7321], ["O", 0.6814, 0.4996, 0.9122], ["O", 0.977, 0.6533, 0.7238], ["O", 0.1819, 0.4928, 0.9086], ["Hf", 0.5002, 0.8302, 0.6989], ["O", 0.3441, 0.1707, 0.9549], ["Nb", 0.6619, 0.5796, 0.8422], ["Nb", 0.8536, 0.01, 0.9373], ["Hf", 0.8163, 0.8858, 0.819], ["O", 0.2432, 0.1015, 0.7825], ["O", 0.8259, 0.3259, 0.723], ["O", 0.2243, 0.2693, 0.8394], ["O", 0.546, 0.2233, 0.9015], ["Hf", 0.9938, 0.2926, 0.7669], ["Hf", 0.0902, 0.1658, 0.8697], ["O", 0.9942, 0.2035, 0.9067], ["O", 0.8537, 0.3623, 0.9131], ["O", 0.2666, 0.9122, 0.9069]]}, "definitions": "The barrier for holes is the channel's valence edge less the insulator's, and that for electrons is the insulator's conduction edge less the channel's. By our own rule, the glass's valence edge passes over one filled level for every 20 anions, which in oxides usually puts it 0.2 to 0.7 eV under the highest, and with nitrogen can put it further. Its conduction edge passes over up to as many empty levels that are spread over fewer than ten atoms.", "run_times": ["r²SCAN and HSE06 on the channel's crystal (4 atoms): 11 s on 16 vCPUs (Intel Xeon).", "melt, quench and vibrations of the glass with PET-MAD, 6 runs (101 atoms): 1,010 to 2,439 s each on 4 vCPUs (AMD EPYC, Intel Xeon).", "r²SCAN relaxation of the glass in the DFT code, 6 runs (101 atoms): 142 to 716 s each on 16 vCPUs (AMD EPYC, Intel Xeon).", "levels of the glass in the DFT code, once with HSE06 and twice with dielectric-dependent PBE0, 6 runs (101 atoms): 367 to 940 s each on 16 vCPUs (AMD EPYC, Intel Xeon).", "melt and quench of the insulator on the channel with PET-MAD, 10 runs (280 atoms): 668 to 1,831 s each on 16 vCPUs (AMD EPYC, Intel Xeon).", "r²SCAN relaxation of the stack in the DFT code, 10 runs (370 atoms): 425 to 1,279 s each on 16 vCPUs (Intel Xeon)."]}